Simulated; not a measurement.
{"series": "Crystals in R-3m with 2+3+6+6 Zn and 2 X in the primitive cell: Hall coefficients", "what_changes": "the element X, and at times its site or the structure's type", "about": "These values are gathered from the members' own records, and the series may have further members that aren't given here. A pair of members is compared in the methods that have both. The methods disagree on it if two put it in opposite orders, each by more than any stated margin, and it's otherwise too close to tell if one is within that margin. Signs are counted likewise. A percentage is null where the mean size is within the margin. Agreement between methods doesn't show that they're right.", "quantities": [{"quantity": "the mean weak-field Hall coefficient at 295 K, for equal mean free paths, in 1e-10 m³/C", "methods_and_checks": ["Plane-wave PAW DFT, on perfect crystals at zero pressure, some of which may really be disordered, or stable only at another pressure or temperature. The main method is r²SCAN. Every method takes the main one's 0 K lattice. The transport is semiclassical, and the scattering isn't calculated: all states are assumed to have equal paths. The mean is a third of the Hall tensor's trace, and is negative for electrons. Our Hall coefficients missed their lab check, which was fixed beforehand for equal paths. In 15 nonmagnetic compounds at room temperature, two of them silicides and none an aluminide, the main method's differed from the measured ones by a median 59%, with one sign wrong, and 5 of 14 elements' signs were wrong too. For equal times the compounds' differed by 57%, with no sign wrong. With the phonons' own scattering they differed by 39%, with no sign wrong, in the 14 that gave a value. Most of the measurements are of films or were read off figures, and three doubtful ones were left out. Other studies of three of our worst misses, which we looked for only afterwards, differ from those used by up to tenfold and lie nearer to ours, so these figures may overstate our errors up to twofold."], "members": [{"member": "Y2Zn17 (R-3m)", "note": "In HSE06 the program warned of a possible lower state, with a gap or unpaired spins, though true metals can get that warning too. None was searched for. The mean Hall coefficient's sign depends on the scattering: r²SCAN's for equal paths is the opposite of that for equal times, and so may be wrong. At 0 K, finer settings move r²SCAN's Hall tensor for equal paths by over 5% of its largest component. In r²SCAN its bands' parts of the mean Hall coefficient for equal paths nearly cancel, so unequal scattering could change even its sign. ", "r²SCAN": 1.26, "PBEsol": 1.37, "LAK": 1.11, "HSE06": 1.09, "r²SCAN with spin–orbit coupling": 1.27}, {"member": "La2Zn17 (R-3m)", "note": "In HSE06 the program warned of a possible lower state, with a gap or unpaired spins, though true metals can get that warning too. None was searched for. In r²SCAN its bands' parts of the mean Hall coefficient for equal paths nearly cancel, so unequal scattering could change even its sign.", "r²SCAN": 2.95, "PBEsol": 3.57, "LAK": 2.42, "HSE06": 2.96, "r²SCAN with spin–orbit coupling": 2.96}, {"member": "Lu2Zn17 (R-3m)", "note": "In HSE06 the program warned of a possible lower state, with a gap or unpaired spins, though true metals can get that warning too. None was searched for. The mean Hall coefficient's sign depends on the scattering: r²SCAN's for equal paths is the opposite of that for equal times, and so may be wrong. In r²SCAN its bands' parts of the mean Hall coefficient for equal paths nearly cancel, so unequal scattering could change even its sign.", "r²SCAN": 1.78, "PBEsol": 2.02, "LAK": 1.6, "HSE06": 1.65, "r²SCAN with spin–orbit coupling": 1.78}], "agreement": {"margin": 0.05, "all methods": {"on_each_member's_sign": {"agree": 3, "disagree": 0}, "on_each_pair's_order": {"agree": 3, "disagree": 0}}, "PBEsol against r²SCAN": {"on_each_member's_sign": {"agree": 3, "disagree": 0}, "on_each_pair's_order": {"agree": 3, "disagree": 0}, "mean_difference": 0.323, "mean_absolute_difference_as_percent_of_the_mean_size": 16.2, "mean_absolute_difference_in_changes_between_members_as_percent_of_their_mean_size": 30.2}, "LAK against r²SCAN": {"on_each_member's_sign": {"agree": 3, "disagree": 0}, "on_each_pair's_order": {"agree": 3, "disagree": 0}, "mean_difference": -0.287, "mean_absolute_difference_as_percent_of_the_mean_size": 14.4, "mean_absolute_difference_in_changes_between_members_as_percent_of_their_mean_size": 22.5}, "HSE06 against r²SCAN": {"on_each_member's_sign": {"agree": 3, "disagree": 0}, "on_each_pair's_order": {"agree": 3, "disagree": 0}, "mean_difference": -0.0967, "mean_absolute_difference_as_percent_of_the_mean_size": 5.2, "mean_absolute_difference_in_changes_between_members_as_percent_of_their_mean_size": 10.7}, "r²SCAN with spin–orbit coupling against r²SCAN": {"on_each_member's_sign": {"agree": 3, "disagree": 0}, "on_each_pair's_order": {"agree": 3, "disagree": 0}, "mean_difference": 0.00667, "mean_absolute_difference_as_percent_of_the_mean_size": 0.3, "mean_absolute_difference_in_changes_between_members_as_percent_of_their_mean_size": 0.6}}}, {"quantity": "the mean weak-field Hall coefficient at 295 K, for equal relaxation times, in 1e-10 m³/C", "methods_and_checks": ["Plane-wave PAW DFT, on perfect crystals at zero pressure, some of which may really be disordered, or stable only at another pressure or temperature. The main method is r²SCAN. Every method takes the main one's 0 K lattice. The transport is semiclassical, and the scattering isn't calculated: all states are assumed to have equal times. The mean is a third of the Hall tensor's trace, and is negative for electrons. Our Hall coefficients missed their lab check, which was fixed beforehand for equal paths. In 15 nonmagnetic compounds at room temperature, two of them silicides and none an aluminide, the main method's differed from the measured ones by a median 59%, with one sign wrong, and 5 of 14 elements' signs were wrong too. For equal times the compounds' differed by 57%, with no sign wrong. With the phonons' own scattering they differed by 39%, with no sign wrong, in the 14 that gave a value. Most of the measurements are of films or were read off figures, and three doubtful ones were left out. Other studies of three of our worst misses, which we looked for only afterwards, differ from those used by up to tenfold and lie nearer to ours, so these figures may overstate our errors up to twofold."], "members": [{"member": "Y2Zn17 (R-3m)", "note": "In HSE06 the program warned of a possible lower state, with a gap or unpaired spins, though true metals can get that warning too. None was searched for. The mean Hall coefficient's sign depends on the scattering: r²SCAN's for equal paths is the opposite of that for equal times, and so may be wrong. At 0 K, finer settings move r²SCAN's Hall tensor for equal paths by over 5% of its largest component. In r²SCAN its bands' parts of the mean Hall coefficient for equal paths nearly cancel, so unequal scattering could change even its sign. ", "r²SCAN": -0.647, "PBEsol": -0.433, "LAK": -0.662, "HSE06": -0.576, "r²SCAN with spin–orbit coupling": -0.638}, {"member": "La2Zn17 (R-3m)", "note": "In HSE06 the program warned of a possible lower state, with a gap or unpaired spins, though true metals can get that warning too. None was searched for. In r²SCAN its bands' parts of the mean Hall coefficient for equal paths nearly cancel, so unequal scattering could change even its sign.", "r²SCAN": 2.21, "PBEsol": 2.61, "LAK": 1.56, "HSE06": 1.84, "r²SCAN with spin–orbit coupling": 2.22}, {"member": "Lu2Zn17 (R-3m)", "note": "In HSE06 the program warned of a possible lower state, with a gap or unpaired spins, though true metals can get that warning too. None was searched for. The mean Hall coefficient's sign depends on the scattering: r²SCAN's for equal paths is the opposite of that for equal times, and so may be wrong. In r²SCAN its bands' parts of the mean Hall coefficient for equal paths nearly cancel, so unequal scattering could change even its sign.", "r²SCAN": -0.392, "PBEsol": -0.002, "LAK": -0.3, "HSE06": -0.318, "r²SCAN with spin–orbit coupling": -0.41}], "agreement": {"margin": 0.05, "all methods": {"on_each_member's_sign": {"agree": 2, "disagree": 0, "too_close_to_tell": 1}, "on_each_pair's_order": {"agree": 3, "disagree": 0}}, "PBEsol against r²SCAN": {"on_each_member's_sign": {"agree": 2, "disagree": 0, "too_close_to_tell": 1}, "on_each_pair's_order": {"agree": 3, "disagree": 0}, "mean_difference": 0.335, "mean_absolute_difference_as_percent_of_the_mean_size": 30.9, "mean_absolute_difference_in_changes_between_members_as_percent_of_their_mean_size": 6.5}, "LAK against r²SCAN": {"on_each_member's_sign": {"agree": 3, "disagree": 0}, "on_each_pair's_order": {"agree": 3, "disagree": 0}, "mean_difference": -0.191, "mean_absolute_difference_as_percent_of_the_mean_size": 23.3, "mean_absolute_difference_in_changes_between_members_as_percent_of_their_mean_size": 26.0}, "HSE06 against r²SCAN": {"on_each_member's_sign": {"agree": 3, "disagree": 0}, "on_each_pair's_order": {"agree": 3, "disagree": 0}, "mean_difference": -0.075, "mean_absolute_difference_as_percent_of_the_mean_size": 15.9, "mean_absolute_difference_in_changes_between_members_as_percent_of_their_mean_size": 15.5}, "r²SCAN with spin–orbit coupling against r²SCAN": {"on_each_member's_sign": {"agree": 3, "disagree": 0}, "on_each_pair's_order": {"agree": 3, "disagree": 0}, "mean_difference": 0.000333, "mean_absolute_difference_as_percent_of_the_mean_size": 1.1, "mean_absolute_difference_in_changes_between_members_as_percent_of_their_mean_size": 1.0}}}, {"quantity": "the transverse magnetoresistance at 295 K, in 10 T and for a path of 10 nm, in %", "methods_and_checks": ["Plane-wave PAW DFT, on perfect crystals at zero pressure, some of which may really be disordered, or stable only at another pressure or temperature. The main method is r²SCAN. Every method takes the main one's 0 K lattice. The transport is semiclassical, and the scattering isn't calculated: all states are assumed to have equal paths. It's a mean over three axes at right angles, and has no lab check."], "members": [{"member": "Y2Zn17 (R-3m)", "note": "In HSE06 the program warned of a possible lower state, with a gap or unpaired spins, though true metals can get that warning too. None was searched for.", "r²SCAN": 4.5, "PBEsol": 4.5, "LAK": 4.3, "HSE06": 4.4, "r²SCAN with spin–orbit coupling": 4.4}, {"member": "La2Zn17 (R-3m)", "note": "In HSE06 the program warned of a possible lower state, with a gap or unpaired spins, though true metals can get that warning too. None was searched for.", "r²SCAN": 4.1, "PBEsol": 4.1, "LAK": 4.2, "HSE06": 4.2, "r²SCAN with spin–orbit coupling": 4.0}, {"member": "Lu2Zn17 (R-3m)", "note": "In HSE06 the program warned of a possible lower state, with a gap or unpaired spins, though true metals can get that warning too. None was searched for.", "r²SCAN": 4.7, "PBEsol": 4.8, "LAK": 4.3, "HSE06": 4.5, "r²SCAN with spin–orbit coupling": 4.6}], "agreement": {"margin": 0.01, "all methods": {"on_each_member's_sign": {"agree": 3, "disagree": 0}, "on_each_pair's_order": {"agree": 2, "disagree": 0, "too_close_to_tell": 1}}, "PBEsol against r²SCAN": {"on_each_member's_sign": {"agree": 3, "disagree": 0}, "on_each_pair's_order": {"agree": 3, "disagree": 0}, "mean_difference": 0.0333, "mean_absolute_difference_as_percent_of_the_mean_size": 0.8, "mean_absolute_difference_in_changes_between_members_as_percent_of_their_mean_size": 16.7}, "LAK against r²SCAN": {"on_each_member's_sign": {"agree": 3, "disagree": 0}, "on_each_pair's_order": {"agree": 2, "disagree": 0, "too_close_to_tell": 1}, "mean_difference": -0.167, "mean_absolute_difference_as_percent_of_the_mean_size": 5.3, "mean_absolute_difference_in_changes_between_members_as_percent_of_their_mean_size": 83.3}, "HSE06 against r²SCAN": {"on_each_member's_sign": {"agree": 3, "disagree": 0}, "on_each_pair's_order": {"agree": 3, "disagree": 0}, "mean_difference": -0.0667, "mean_absolute_difference_as_percent_of_the_mean_size": 3.0, "mean_absolute_difference_in_changes_between_members_as_percent_of_their_mean_size": 50.0}, "r²SCAN with spin–orbit coupling against r²SCAN": {"on_each_member's_sign": {"agree": 3, "disagree": 0}, "on_each_pair's_order": {"agree": 3, "disagree": 0}, "mean_difference": -0.1, "mean_absolute_difference_as_percent_of_the_mean_size": 2.3, "mean_absolute_difference_in_changes_between_members_as_percent_of_their_mean_size": 0.0}}}]}